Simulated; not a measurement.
{"formula": "C11H19Cl2NO3RuS2", "space_group": "P-1", "property": "orbital make-up of the electronic states", "method": {"name": "r²SCAN+rVV10, with Löwdin's projections of the states", "program": "our DFT code", "known_error": "In our tests on 61 crystals, our DFT code and VASP agreed within 0.05 eV on a centre and 1 point on a share nine times in ten, but another choice of orbitals often changes a share by 10 to 60% of itself, and typically moves a centre by 0.1 eV, or by 0.3 for an early metal's d and 0.7 for a metal's p."}, "notes": ["Our DFT code projects the states on free atoms' orbitals, made orthogonal by Löwdin's method, and our own script averages over energy, so counts and shares are approximate.", "A shell's centre is the mean energy of the middle 80% of its filled states, over all its element's atoms, and its marks are the means around their 10% and 90% points. Its count includes its share of the bonds, so a formally empty shell has one too.", "What a shell has below the lowest energy that is counted, as in the 2s bands of N, O and F, is left out, so its count can be short.", "Energies are from the valence-band top, and states are counted down to −12 eV. A shell may have gaps between its marks, so its centre is a mean and needn't be a level. Weight in a distant band can pull a mark far out, and the centre too.", "The shares of the highest filled and the lowest empty state are means over any states that are degenerate with them. Those within 0.3 eV can differ, since a flatter band nearby can outweigh that state.", "The rest of the states lies in shells that aren't named, such as most elements' outer s, or in no orbital, as between the atoms. Most metals' empty p shells aren't projected on, so their neighbours' counts and shares take in part of that weight."], "caution": "The crystal's structure or ground state is in some doubt; see the notes after the results.", "structure": {"cell": {"a": 8, "b": 8.135, "c": 14.222, "alpha": 84.23, "beta": 80.31, "gamma": 64.07}, "sites": [["N", "2i", 0.1237, 0.1786, 0.1069], ["H", "2i", 0.0677, 0.3054, 0.6202], ["H", "2i", 0.0806, 0.1342, 0.8438], ["H", "2i", 0.0821, 0.6694, 0.5402], ["H", "2i", 0.1015, 0.5716, 0.8942], ["H", "2i", 0.1234, 0.6252, 0.2837], ["H", "2i", 0.1386, 0.5865, 0.0645], ["H", "2i", 0.1485, 0.496, 0.3942], ["H", "2i", 0.1825, 0.9171, 0.4652], ["H", "2i", 0.2526, 0.6605, 0.6101], ["H", "2i", 0.2696, 0.4526, 0.5652], ["H", "2i", 0.3274, 0.8826, 0.9261], ["H", "2i", 0.3569, 0.048, 0.5966], ["H", "2i", 0.359, 0.789, 0.3722], ["H", "2i", 0.3828, 0.0944, 0.7128], ["H", "2i", 0.4266, 0.8311, 0.4791], ["H", "2i", 0.3923, 0.3693, 0.8737], ["H", "2i", 0.3992, 0.8748, 0.6909], ["H", "2i", 0.4171, 0.2893, 0.9961], ["H", "2i", 0.4286, 0.6266, 0.069], ["Ru", "2i", 0.1876, 0.1749, 0.2458], ["C", "2i", 0.0104, 0.6891, 0.937], ["C", "2i", 0.0298, 0.7, 0.0314], ["C", "2i", 0.0513, 0.5795, 0.3448], ["C", "2i", 0.0923, 0.1462, 0.9174], ["C", "2i", 0.1763, 0.5886, 0.5915], ["C", "2i", 0.2289, 0.0055, 0.9633], ["C", "2i", 0.2412, 0.0254, 0.0575], ["C", "2i", 0.324, 0.8836, 0.4291], ["C", "2i", 0.3815, 0.8867, 0.1115], ["C", "2i", 0.4257, 0.9903, 0.6598], ["C", "2i", 0.49, 0.2971, 0.9246], ["O", "2i", 0.173, 0.4402, 0.7642], ["O", "2i", 0.2801, 0.215, 0.4585], ["O", "2i", 0.3886, 0.9273, 0.1925], ["S", "2i", 0.038, 0.5599, 0.6991], ["S", "2i", 0.3279, 0.0923, 0.3773], ["Cl", "2i", 0.0095, 0.9772, 0.7017], ["Cl", "2i", 0.378, 0.332, 0.1778]], "relaxed_in": "r²SCAN+rVV10", "starting_structure": "a measured one from the Crystallography Open Database"}, "values": {"filled_shells": {"N 2p": {"electrons_per_atom": 3.2, "centre_eV": -5.61, "lower_mark_eV": -9.2, "upper_mark_eV": -2.9}, "H 1s": {"electrons_per_atom": 0.6, "centre_eV": -6.14, "lower_mark_eV": -9.4, "upper_mark_eV": -4.5}, "Ru 4d": {"electrons_per_atom": 7.0, "centre_eV": -1.69, "lower_mark_eV": -5.7, "upper_mark_eV": 0.0}, "C 2p": {"electrons_per_atom": 2.8, "centre_eV": -5.82, "lower_mark_eV": -8.5, "upper_mark_eV": -2.8}, "O 2p": {"electrons_per_atom": 4.7, "centre_eV": -4.27, "lower_mark_eV": -8.1, "upper_mark_eV": -1.9}, "S 3p": {"electrons_per_atom": 2.5, "centre_eV": -6.49, "lower_mark_eV": -8.5, "upper_mark_eV": -3.6}, "Cl 3p": {"electrons_per_atom": 5.6, "centre_eV": -2.38, "lower_mark_eV": -4.0, "upper_mark_eV": -0.9}}, "shares_within_0.3_eV_of_the_valence_band_top_percent": {"Ru 4d": 60, "Cl 3p": 29, "C 2p": 8, "H 1s": 1, "the rest": 2}, "shares_within_0.3_eV_of_the_conduction_band_bottom_percent": {"C 2p": 59, "O 2p": 16, "N 2p": 12, "Ru 4d": 5, "H 1s": 3, "Cl 3p": 1, "the rest": 3}, "shares_of_the_highest_filled_state_percent": {"Ru 4d": 63, "Cl 3p": 28, "C 2p": 6, "the rest": 2}, "shares_of_the_lowest_empty_state_percent": {"C 2p": 56, "N 2p": 16, "O 2p": 14, "Ru 4d": 6, "H 1s": 3, "Cl 3p": 1, "the rest": 4}}, "ground_state": {"method": "r²SCAN+rVV10", "program": "our DFT code", "energy_above_hull_meV_per_atom": 217, "magnetic_order": "none"}, "notes_on_the_results": {"notes": ["The remaining notes are on the crystal's structure and ground state.", "In our tests on crystals of molecules, so narrow a gap in r²SCAN+rVV10 was typically 25 to 40% narrower than HSE06's."]}, "run_times": {"this_property": ["Our DFT code, r²SCAN+rVV10 single point with density of states (78 atoms, 48 k-points, 256-point k-mesh for the density of states): 7.5 min on 16 vCPUs (Intel Xeon)."]}}